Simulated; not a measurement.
{"material": "amorphous SiO₂/largely crystalline HfO₂ with an oxide layer of 50% Al and 50% Be, at 3.6×10¹⁴ cations/cm²", "family": "thinner and thicker dipole layers between amorphous silica and largely crystalline hafnia", "design": {"dopant": "Be", "codopant": "Al", "share": 50, "cations": 4}, "added_cations_1e14_per_cm2": {"Al": 1.81, "Be": 1.81}, "method": "Learned potentials made this structure. NEP89 quenched the two films, and PET-MAD relaxed them, and then, with every mass set to 25 u, melted the middle of the stack at 5000 K, held it at 3200 K for 4.5 ps, cooled it to 1400 K in 9 ps and then to 100 K, and relaxed it. r²SCAN at 500 eV (PAW, Γ point, dipole correction) then relaxed it for up to 12 steps, towards 0.12 eV/Å. Atoms tagged 0 stayed where the potentials put them, and those tagged 2 moved as one body. The undoped stacks' and crystalline oxides' values were calculated beforehand in the DFT code, with the same PAW files. A threshold shift is the vacuum step of a blank, which is the same stack with a layer of HfO₂, less this stack's. The blank's layer has as many cations as this one. What HSE06 adds to the blank is taken from a blank with eight. No cell was tested for whether bonds still join the silica to the hafnia.", "check_against_measurements": "At this dose the method failed its check. With La, Al and Y, mean shifts from the blank were 0.165 V off, where predicting no shift gives 0.166, though the three came out in the measured order. From the stack with no layer, which wasn't the check's zero, they were 0.05 V off. The measured values were interpolated or scaled from other doses, and the other elements and quantities are unchecked at this one. Measured with Al alone, in other stacks: +40 mV for each 10¹⁴/cm² (Suarez-Segovia et al., IEEE Electron Device Letters), and +0.12 V for 0.56 nm of its oxide (Zheng et al., IEEE Transactions on Electron Devices, 2022). No measured shift was compared for Be.", "limits": "There is no silicon channel, gate metal or fixed charge, and the layer was put at the interface by hand. The potentials have no explicit long-range electrostatics. PET-MAD's energies favour large dipoles more than r²SCAN's do, so it probably exaggerates differences between layers. The slab's free faces can set its gap. The melt's height is fixed by an assumed volume for each oxide, which the added thickness mostly repeats.", "note": "This is one small glass. Its step scatters from glass to glass by 0.6 to 1.2 V, depending on the layer, so only the mean of many is a prediction. A state's shares are as the DFT code divides it among the atoms, and another division would give other shares.", "zero_of_the_shifts": "The blank only adds HfO₂ to HfO₂, which should shift nothing, yet its vacuum step lies 0.21 ± 0.05 V from that of the stack with no layer, for an unknown cause. So the zero of these shifts is unsure by about that much, and those from the blank were mostly more negative than the measured ones.", "threshold_shift_of_all_cells_V": {"mean": 0.135, "standard_error": 0.071, "cells": 126, "mean_from_the_stack_with_no_layer": 0.341}, "r2SCAN": {"vacuum_step_hafnia_less_silica_eV": -1.13, "slab_gap_eV": 3.745, "highest_filled_state_shares": {"O": 0.96, "Si": 0.0, "Hf": 0.04, "Be": 0.0, "Al": 0.0}, "lowest_empty_state_shares": {"O": 0.38, "Si": 0.01, "Hf": 0.61, "Be": 0.0, "Al": 0.01}, "threshold_shift_V": -0.746, "largest_force_left_eV_per_angstrom": 0.108, "dopants": {"Al": {"effective_coordination_number": 3.95, "oxygen_bond_angstrom": 1.771, "share_of_its_oxygens_on_Si": 0.12, "share_of_its_oxygens_on_Hf": 0.88}, "Be": {"effective_coordination_number": 2.85, "oxygen_bond_angstrom": 1.54, "share_of_its_oxygens_on_Si": 0.67, "share_of_its_oxygens_on_Hf": 0.67}}, "Si_O_Si_bridges": 43, "oxygens_on_one_Si": 10, "O_O_bonds": 0}, "structure_from_the_learned_potentials": {"cell_angstrom": [10.5, 10.5, 27.0], "elements": "O Si Si Si O O O Si O O O Si Si O Si O Si Si Si O Si O O Si O O O Si Si O O O O O Si O O Si O O Si O O O O Si O O Si O O O O Si O Si O O O Si Si O O Si O O O O O O O O Hf O O Hf O O O O Hf O O Hf Hf O Hf O O O Hf O Hf O O O O O Hf O Hf O O O Hf O O Hf O O Hf Hf O O Hf O O O O Hf Hf O O O O Hf O Hf O O Hf O O O Hf O O O Hf O Hf O O Hf O O Be O Al O O Be Al", "tags": "111000111110010001101110010110011100010110000011001010110000011100100001212122111212211222111112212121112212111121222211221111222212112222221121111111111", "positions_angstrom": [[2.51, 2.56, 11.162], [3.241, 4.045, 11.014], [6.353, 7.433, 9.05], [1.159, 3.825, 5.861], [6.919, 7.622, 5.876], [6.469, 1.469, 6.098], [10.336, 4.129, 9.802], [9.312, 3.573, 10.943], [7.998, 9.788, 13.198], [7.231, 0.469, 10.974], [3.21, 8.144, 10.432], [8.874, 3.632, 6.186], [10.361, 4.846, 8.361], [3.936, 9.138, 14.382], [3.841, 4.795, 5.664], [1.033, 4.197, 7.447], [7.846, 0.888, 6.775], [8.165, 1.144, 9.861], [4.161, 9.361, 9.932], [4.77, 3.497, 5.265], [7.442, 6.199, 11.555], [9.725, 0.743, 9.97], [1.397, 3.228, 16.128], [8.081, 8.376, 6.76], [1.217, 0.791, 8.097], [8.682, 5.052, 11.51], [1.856, 8.238, 7.278], [3.366, 5.5, 13.594], [0.5, 0.006, 9.331], [8.982, 2.022, 6.479], [10.392, 9.069, 8.73], [2.89, 6.811, 12.738], [5.596, 8.634, 9.827], [8.445, 7.484, 11.713], [2.26, 1.358, 6.995], [3.602, 4.779, 7.264], [3.718, 9.927, 8.488], [7.039, 0.431, 12.606], [2.317, 4.683, 5.072], [8.155, 2.756, 10.169], [4.192, 0.151, 13.868], [7.567, 8.204, 8.32], [1.594, 2.268, 5.846], [10.159, 4.002, 5.234], [4.715, 6.122, 5.343], [6.066, 3.047, 6.148], [2.623, 5.483, 10.487], [4.082, 0.24, 10.77], [0.318, 7.854, 7.754], [0.245, 6.421, 8.527], [1.539, 0.086, 10.606], [8.157, 9.908, 6.219], [9.806, 2.137, 14.909], [4.162, 3.597, 8.206], [9.938, 2.834, 12.226], [2.432, 6.955, 11.177], [7.372, 3.883, 5.624], [3.384, 2.216, 7.807], [7.768, 0.681, 8.361], [3.17, 9.232, 7.112], [5.41, 7.195, 6.353], [4.277, 3.792, 9.794], [6.709, 6.279, 10.138], [2.725, 0.928, 11.362], [5.585, 6.609, 7.868], [2.811, 0.039, 6.218], [2.876, 0.689, 12.977], [9.612, 7.793, 6.633], [8.996, 4.578, 7.509], [4.389, 8.449, 6.421], [5.712, 3.369, 7.72], [0.879, 7.421, 11.214], [4.12, 10.499, 21.499], [9.609, 7.688, 13.855], [5.592, 0.0, 20.114], [2.951, 10.471, 17.851], [2.827, 8.757, 21.872], [8.112, 6.998, 19.92], [4.441, 3.756, 16.649], [4.182, 9.232, 17.118], [0.32, 1.488, 16.578], [8.116, 3.499, 19.921], [9.632, 10.055, 16.7], [4.12, 3.5, 21.502], [6.704, 5.252, 20.406], [3.833, 4.359, 12.511], [10.22, 6.39, 12.339], [5.587, 7.001, 20.112], [0.021, 1.749, 21.922], [0.02, 8.751, 21.925], [0.492, 3.592, 13.784], [6.998, 5.143, 18.279], [8.207, 3.556, 17.786], [6.788, 1.808, 18.252], [1.954, 7.246, 15.985], [2.867, 0.001, 19.914], [5.268, 8.748, 21.927], [9.734, 4.552, 17.16], [9.372, 3.499, 21.502], [4.589, 6.106, 14.524], [1.454, 5.254, 20.4], [1.59, 1.708, 18.235], [7.291, 3.216, 15.958], [1.655, 10.46, 16.167], [1.457, 1.752, 20.399], [0.336, 7.003, 20.109], [7.293, 6.557, 15.405], [6.707, 1.75, 20.407], [1.482, 8.92, 18.288], [9.902, 7.033, 16.52], [5.513, 2.086, 16.49], [0.903, 5.356, 16.405], [5.592, 3.501, 20.115], [1.873, 5.099, 18.078], [1.456, 8.752, 20.398], [0.341, 0.002, 20.109], [0.018, 5.251, 21.925], [5.265, 5.251, 21.928], [7.092, 8.825, 18.137], [2.907, 3.337, 17.761], [9.37, 7.0, 21.502], [8.118, 10.494, 19.922], [4.438, 1.195, 15.084], [7.388, 1.842, 13.308], [4.124, 1.59, 17.905], [7.959, 0.133, 17.712], [2.865, 3.502, 19.918], [9.375, 10.498, 21.501], [8.078, 5.252, 21.876], [8.081, 1.752, 21.877], [0.602, 8.706, 16.613], [2.825, 5.256, 21.871], [9.313, 1.797, 17.828], [0.891, 4.85, 12.323], [6.705, 8.75, 20.405], [2.86, 7.01, 19.916], [0.339, 3.502, 20.11], [2.828, 1.753, 21.871], [4.117, 7.002, 21.5], [5.268, 1.75, 21.928], [6.908, 6.926, 17.452], [7.202, 0.693, 15.938], [8.078, 8.75, 21.878], [3.882, 7.797, 15.813], [5.497, 0.074, 12.924], [5.113, 6.819, 17.024], [8.594, 8.503, 12.922], [2.17, 4.921, 14.555], [8.021, 1.931, 14.897], [6.604, 5.96, 12.864], [9.912, 5.158, 14.458], [6.151, 6.12, 14.286], [9.014, 6.571, 15.086]]}, "structure_after_r2SCAN": {"cell_angstrom": [10.5, 10.5, 27.0], "elements": "O Si Si Si O O O Si O O O Si Si O Si O Si Si Si O Si O O Si O O O Si Si O O O O O Si O O Si O O Si O O O O Si O O Si O O O O Si O Si O O O Si Si O O Si O O O O O O O O Hf O O Hf O O O O Hf O O Hf Hf O Hf O O O Hf O Hf O O O O O Hf O Hf O O O Hf O O Hf O O Hf Hf O O Hf O O O O Hf Hf O O O O Hf O Hf O O Hf O O O Hf O O O Hf O Hf O O Hf O O Be O Al O O Be Al", "tags": "111000111110010001101110010110011100010110000011001010110000011100100001212122111212211222111112212121112212111121222211221111222212112222221121111111111", "positions_angstrom": [[2.461, 2.537, 11.081], [3.18, 4.027, 10.983], [6.348, 7.434, 9.046], [1.159, 3.825, 5.861], [6.919, 7.622, 5.876], [6.469, 1.469, 6.098], [10.323, 4.116, 9.793], [9.285, 3.579, 10.93], [7.957, 9.824, 13.184], [7.192, 0.455, 10.937], [3.154, 8.123, 10.414], [8.874, 3.632, 6.186], [10.361, 4.846, 8.361], [3.815, 9.095, 14.292], [3.841, 4.795, 5.664], [1.033, 4.197, 7.447], [7.846, 0.888, 6.775], [8.146, 1.152, 9.856], [4.126, 9.334, 9.929], [4.77, 3.497, 5.265], [7.405, 6.185, 11.558], [9.71, 0.764, 9.957], [1.213, 3.204, 16.034], [8.081, 8.376, 6.76], [1.217, 0.791, 8.097], [8.66, 5.059, 11.491], [1.856, 8.238, 7.278], [3.284, 5.453, 13.565], [0.474, 0.01, 9.316], [8.982, 2.022, 6.479], [10.392, 9.069, 8.73], [2.838, 6.773, 12.713], [5.563, 8.607, 9.834], [8.376, 7.481, 11.768], [2.26, 1.358, 6.995], [3.602, 4.779, 7.264], [3.718, 9.927, 8.488], [6.962, 0.422, 12.561], [2.317, 4.683, 5.072], [8.124, 2.762, 10.158], [4.111, 0.104, 13.795], [7.567, 8.204, 8.32], [1.594, 2.268, 5.846], [10.159, 4.002, 5.234], [4.715, 6.122, 5.343], [6.066, 3.047, 6.148], [2.542, 5.46, 10.471], [4.043, 0.222, 10.75], [0.318, 7.854, 7.754], [0.245, 6.421, 8.527], [1.499, 0.053, 10.592], [8.157, 9.908, 6.219], [9.627, 2.133, 14.855], [4.162, 3.597, 8.206], [9.878, 2.816, 12.211], [2.364, 6.936, 11.16], [7.372, 3.883, 5.624], [3.384, 2.216, 7.807], [7.768, 0.681, 8.361], [3.17, 9.232, 7.112], [5.41, 7.195, 6.353], [4.256, 3.808, 9.792], [6.709, 6.282, 10.127], [2.68, 0.914, 11.313], [5.585, 6.609, 7.868], [2.811, 0.039, 6.218], [2.811, 0.675, 12.919], [9.612, 7.793, 6.633], [8.996, 4.578, 7.509], [4.389, 8.449, 6.421], [5.712, 3.369, 7.72], [0.812, 7.395, 11.233], [3.922, 10.446, 21.41], [9.525, 7.716, 13.912], [5.394, -0.053, 20.026], [2.748, 10.431, 17.761], [2.629, 8.704, 21.783], [7.914, 6.945, 19.831], [4.253, 3.733, 16.584], [3.987, 9.218, 17.013], [0.11, 1.456, 16.518], [7.917, 3.446, 19.832], [9.45, 10.029, 16.637], [3.922, 3.447, 21.413], [6.506, 5.199, 20.317], [3.756, 4.313, 12.491], [10.164, 6.39, 12.39], [5.389, 6.948, 20.023], [-0.177, 1.696, 21.834], [-0.178, 8.698, 21.836], [0.404, 3.569, 13.79], [6.792, 5.083, 18.199], [8.032, 3.529, 17.711], [6.585, 1.767, 18.165], [1.793, 7.234, 15.898], [2.668, -0.052, 19.825], [5.07, 8.695, 21.839], [9.558, 4.511, 17.087], [9.174, 3.446, 21.414], [4.504, 6.069, 14.484], [1.255, 5.201, 20.312], [1.392, 1.673, 18.145], [7.116, 3.21, 15.886], [1.47, 10.448, 16.07], [1.259, 1.698, 20.31], [0.138, 6.95, 20.021], [7.145, 6.538, 15.387], [6.509, 1.697, 20.319], [1.27, 8.888, 18.185], [9.744, 6.997, 16.522], [5.339, 2.074, 16.421], [0.742, 5.354, 16.361], [5.394, 3.448, 20.026], [1.686, 5.053, 18.019], [1.258, 8.699, 20.309], [0.143, -0.052, 20.02], [-0.18, 5.198, 21.836], [5.067, 5.198, 21.839], [6.892, 8.796, 18.053], [2.724, 3.292, 17.686], [9.172, 6.947, 21.413], [7.92, 10.441, 19.833], [4.325, 1.16, 14.997], [7.233, 1.865, 13.229], [3.923, 1.547, 17.803], [7.771, 0.093, 17.625], [2.666, 3.449, 19.829], [9.176, 10.444, 21.412], [7.88, 5.199, 21.787], [7.883, 1.699, 21.788], [0.425, 8.69, 16.493], [2.626, 5.203, 21.782], [9.113, 1.758, 17.768], [0.808, 4.834, 12.328], [6.507, 8.697, 20.316], [2.662, 6.956, 19.827], [0.141, 3.449, 20.021], [2.63, 1.7, 21.782], [3.919, 6.949, 21.411], [5.07, 1.697, 21.839], [6.711, 6.888, 17.419], [7.038, 0.678, 15.849], [7.88, 8.696, 21.789], [3.724, 7.76, 15.733], [5.434, -0.002, 12.877], [4.915, 6.804, 16.998], [8.548, 8.523, 12.947], [2.084, 4.896, 14.528], [7.846, 1.935, 14.823], [6.561, 5.905, 12.855], [9.811, 5.171, 14.421], [6.056, 6.08, 14.263], [8.868, 6.549, 15.08]]}, "run_times": ["melt and quench of 2 cells with the learned potential PET-MAD, 64 runs (153 atoms): 2,022 to 5,559 s each on 4 vCPUs (AMD EPYC, Intel Xeon).", "r²SCAN relaxation, 128 runs (153 atoms): 87 to 717 s each on 16 vCPUs (AMD EPYC, Intel Xeon).", "HSE06 single point, 4 runs (153 atoms): 352 to 826 s each on 16 vCPUs (AMD EPYC, Intel Xeon)."]}